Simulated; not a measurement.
{"formula": "Cr", "space_group": "Im-3m", "property": "sound speeds, the Debye temperature, and rough estimates of the thermal conductivity", "method": {"name": "Christoffel's equation for sound, starting from the crystal as relaxed in r²SCAN", "program": "dft", "run_in": "r²SCAN", "by_quantity": ["Debye temperature, longitudinal speed of sound, transverse speed of sound: r²SCAN, from the elastic constants"], "in_general": "The elastic constants, from strained cells in the ground state's own method, give the speeds and the Debye temperature. Cahill's model gives the conductivity of a glass, and Slack's formula a rough one for the crystal, with no scattering calculated and the anharmonicity guessed from Poisson's ratio. In our test on 51 measured crystals, with r²SCAN's elastic constants, Slack's was typically off by a factor of 2.6, either way. The ground state's own program gives the stresses. Our own scripts fit the elastic constants to them, and apply the published formulas."}, "values": {"longitudinal_sound_speed_of_a_polycrystal_in_km/s": 6.38, "shear_sound_speed_of_a_polycrystal_in_km/s": 4.29, "Debye_mean_of_the_sound_speeds_in_km/s": 4.67, "highest_sound_speed_in_any_direction_in_km/s": 6.77, "lowest_sound_speed_in_any_direction_in_km/s": 4.03, "acoustic_impedance_of_a_polycrystal_in_MRayl": 42.4, "Debye_temperature_from_the_elastic_constants_in_K": 592, "least_lattice_thermal_conductivity_at_300_K_by_Cahill's_model_in_W/(m_K)": 1.24, "lattice_thermal_conductivity_at_300_K_by_Slack's_formula_in_W/(m_K)": null}, "structure": {"cell": {"a": 2.961}, "sites": [["Cr", "2a", 0, 0, 0]], "relaxed_in": "r²SCAN", "starting_structure": "a measured one from the Crystallography Open Database"}, "notes_on_the_results": {"notes": ["Sound, from the elastic constants by the DFT code's r²SCAN: in a polycrystal 6.38 km/s lengthwise and 4.29 in shear, from a bulk modulus of 108 GPa, a shear modulus of 122 GPa and a density of 6.65 g/cm³. Its acoustic impedance is 42.4 MRayl.", "The three waves' speeds in km/s are 6.77, 4.03 and 4.03 along a. Over all directions they range from 4.03 to 6.77.", "Debye temperature: 592 K, from a mean speed of 4.67 km/s, which is over the single crystal's directions and weights the slowest waves most.", "Cahill's model gives 1.24 W/(m K) at 300 K for the conductivity that its lattice would have as a glass, which is roughly the least that it could have.", "In r²SCAN it is a metal, whose electrons carry and scatter heat, so Slack's estimate is left out."]}, "run_times": {"this_calculation": ["r²SCAN relaxation in a fixed cell for the elastic constants, 3 runs (2 atoms, 28×28×28 k-mesh, spin-polarised, 1 step): 7 to 33 s each on 16 vCPUs (AMD EPYC), summing to 63 s."]}}